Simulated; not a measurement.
{"formula": "BeGeAs2", "space_group": "I-42d", "property": "point defect", "of": {"defect": "Li on Be's site"}, "method": {"name": "HSE06 supercell at one k-point, with the atoms held where r²SCAN left them after a search in PBEsol, and corrected for its size", "program": "VASP 6.6.1, with our DFT code for the band gap and the permittivities, and pydefect 0.10.1 for the correction", "known_error": "Only two deep acceptors' levels were checked, which were 0.06 and 0.13 eV deeper than measured."}, "notes": ["Charges from +1 to −1 were calculated, in a supercell of 48 atoms whose images lie 10.1 Å apart. There, at one mean-value k-point, away from Γ, VASP relaxed six defect structures with PBEsol, and then, with r²SCAN, the best at each charge that the defect held. A relaxation stops, often at its first step in the second functional, once it is predicted to gain under 4 meV more in the first or 8 meV in the second, and that gain is counted. One that runs out of steps may have up to 50 meV left. The size correction (after Kumagai and Oba) uses a static permittivity of 12.1 to 12.3 by axis.", "Only the nearest neighbours are listed, so longer bonds may be left out.", "A shallow level's depth isn't the hybrid's own, since the model takes its mass and permittivity from the study in r²SCAN."], "structure": {"cell": {"a": 5.4, "c": 10.849}, "sites": [["Be", "4a", 0, 0, 0], ["Ge", "4b", 0, 0, 0.5], ["As", "8d", 0.2217, 0.25, 0.125]], "relaxed_in": "r²SCAN", "starting_structure": "a calculated one from the Materials Project"}, "values": {"host_band_gap_eV": 1.3, "stable_charges": [0, -1], "transition_levels": [{"charges": "0/-1", "above_valence_band_eV": 0.04, "below_conduction_band_eV": 1.26, "kind": "shallow acceptor"}]}, "ground_state": {"method": "r²SCAN", "program": "our DFT code", "energy_above_hull_meV_per_atom": 0, "magnetic_order": "none"}, "notes_on_the_results": {"notes": ["VASP then ran HSE06 on two of the defect's structures and on the perfect cell, with the atoms held. Those are the states that were stable in r²SCAN or might become so, and the hybrid hasn't tested any other charge. The valence-band top is the perfect cell's highest level, moved by r²SCAN's step from its k-point to the true top, and the gap of 1.3 eV is HSE06's by our DFT code.", "As the Fermi level rises through the gap, the defect's charge goes from 0 to −1. (0/−1) is shallow: no deeper state of its hole was found, and a hydrogen-like model with a calculated band mass of 0.39 free-electron masses binds it by roughly 0.035 eV. No positive state was found to be stable in the gap.", "Counting from the valence-band top, the study from r²SCAN's energies, in the same gap, has (0/−1) shallow, about 0.035 eV from the valence-band top by a hydrogen-like model.", "At a charge of −1, it has 4 As at 2.37 Å, where Be had 4 As at 2.26 Å.", "The remaining notes are on the crystal's structure and ground state.", "At its size, the gap in r²SCAN is typically 20 to 40% too narrow, by our tests, and can be under half the real one."]}, "run_times": {"this_property": ["Our DFT code, r²SCAN single point (8 atoms, 75 k-points): 8 s on 4 vCPUs (AMD EPYC).", "Our DFT code, HSE06 single point with band energies (8 atoms, 5×5×5 k-mesh, bands at 4 k-points): 63 s on 16 vCPUs (AMD EPYC).", "Our DFT code, r²SCAN single point with band energies (8 atoms, 147 k-points, bands at 4 k-points): 8 s on 4 vCPUs (AMD EPYC).", "Our DFT code, r²SCAN DFPT Γ-point phonons, permittivity and Born charges with their ground state (8 atoms, 147 k-points, 8×8×8 k-mesh for the density and further k-points of its own for the field's response): 3.5 min on 4 vCPUs (Intel Xeon 6975P-C).", "pydefect, finite-size charge corrections, 7 runs: 2 to 3 s each on 4 vCPUs (Intel Xeon), summing to 15 s.", "Its runs, timed or not, include those on the perfect crystal, and the semilocal search for the defect's structures."]}}